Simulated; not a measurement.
{"material": "amorphous SiO₂/largely crystalline HfO₂ with an oxide layer of 75% Tc and 25% Nb", "family": "dipole layers between amorphous silica and largely crystalline hafnia", "design": {"dopant": "Nb", "codopant": "Tc", "share": 75}, "added_cations_1e14_per_cm2": {"Nb": 1.81, "Tc": 5.44}, "method": "Learned potentials made this structure. NEP89 quenched the two films, and PET-MAD relaxed them, and then, with every mass set to 25 u, melted the middle of the stack at 5000 K, held it at 3200 K for 4.5 ps, cooled it to 1400 K in 9 ps and then to 100 K, and relaxed it. r²SCAN at 500 eV (PAW, Γ point, dipole correction) then relaxed it for up to 12 steps, towards 0.12 eV/Å. Atoms tagged 0 stayed where the potentials put them, and those tagged 2 moved as one body. The undoped stacks' and crystalline oxides' values were calculated beforehand in the DFT code, with the same PAW files. A threshold shift is the vacuum step of a blank, which is the same stack with a layer of HfO₂, less this stack's. In trials with Tc alone, no chain of bonds joined the silica to the hafnia in 8 of 11 cells. The shift of such a cell is that of two separate faces with the oxide between them, and not of a bonded gate stack.", "check_against_measurements": "This method missed its check: for six elements, differences between mean shifts were 0.32 V off, where 0.25 was allowed and predicting no change gives 0.44. That supports a large change's direction, and not its size. The other quantities are unchecked. No measured shift was compared for Nb. No measured shift was compared for Tc.", "limits": "There is no silicon channel, gate metal or fixed charge, and the layer was put at the interface by hand. The potentials have no explicit long-range electrostatics. PET-MAD's energies favour large dipoles more than r²SCAN's do, so it probably exaggerates differences between layers. The slab's free faces can set its gap. The melt's height is fixed by an assumed volume for each oxide, which the added thickness mostly repeats.", "note": "This is one small glass. Its step scatters from glass to glass by 0.6 to 1.2 V, depending on the layer, so only the mean of many is a prediction. A state's shares are as the DFT code divides it among the atoms, and another division would give other shares.", "zero_of_the_shifts": "The blank only adds HfO₂ to HfO₂, which should shift nothing, yet its vacuum step lies 0.26 ± 0.05 V from that of the stack with no layer, for an unknown cause. So the zero of these shifts is unsure by about that much, and those from the blank were mostly more negative than the measured ones.", "r2SCAN": {"vacuum_step_hafnia_less_silica_eV": -1.885, "slab_gap_eV": 0.854, "highest_filled_state_shares": {"O": 0.95, "Si": 0.04, "Hf": 0.0, "Tc": 0.0, "Nb": 0.01}, "lowest_empty_state_shares": {"O": 0.49, "Si": 0.0, "Hf": 0.03, "Tc": 0.49, "Nb": 0.0}, "threshold_shift_V": 0.496, "largest_force_left_eV_per_angstrom": 0.38, "dopants": {"Nb": {"effective_coordination_number": 3.85, "oxygen_bond_angstrom": 1.886, "share_of_its_oxygens_on_Si": 0.44, "share_of_its_oxygens_on_Hf": 0.33}, "Tc": {"effective_coordination_number": 3.91, "oxygen_bond_angstrom": 1.736, "share_of_its_oxygens_on_Si": 0.08, "share_of_its_oxygens_on_Hf": 0.44}}, "Si_O_Si_bridges": 45, "oxygens_on_one_Si": 6, "O_O_bonds": 0}, "structure_from_the_learned_potentials": {"cell_angstrom": [10.5, 10.5, 32.0], "elements": "O O O Si O O Si Si O O O O O O Si O O Si Si O O O Si O O Si Si Si Si O O O Si Si O O O O O O O O O Si O Si O O O O O O Si Si Si O Si O Si O Si O O Si O Si Si O O O O O O O Hf O O O Hf O O O Hf O O O O Hf Hf Hf O Hf Hf Hf O Hf Hf O Hf O Hf Hf O O O Hf Hf O O O O O Hf O O O Hf O O O Hf Hf O Hf O Hf Hf O O O O O O O O O Hf O O O O O O O O O O O Tc Nb O O Nb O O O O O Tc O Tc O O O O O Tc O O O O O O Tc O O Tc O", "tags": "0010101110110011100001100000111101010111100011001100110001111111000011002121222112111212221121211121112122122111121222122221211111122211222212121111111111111111111111111111111111", "positions_angstrom": [[1.993, 1.491, 8.987], [4.124, 2.274, 7.59], [2.274, 10.25, 13.094], [9.264, 4.665, 6.066], [8.983, 9.498, 10.528], [5.684, 2.677, 5.558], [4.809, 9.863, 9.714], [2.622, 6.748, 12.918], [8.024, 1.345, 9.831], [8.797, 4.752, 7.62], [5.749, 7.135, 12.496], [0.743, 5.746, 9.895], [2.145, 7.383, 8.05], [10.11, 0.345, 8.742], [5.262, 4.273, 9.796], [2.204, 7.868, 14.017], [3.732, 3.743, 9.54], [0.971, 0.713, 7.979], [4.201, 2.12, 5.984], [4.209, 0.537, 5.622], [8.827, 8.846, 6.075], [3.639, 5.714, 13.547], [8.657, 0.009, 9.293], [0.707, 1.694, 6.696], [6.186, 9.282, 6.055], [2.077, 8.446, 6.817], [9.853, 7.606, 6.385], [4.667, 9.713, 6.443], [3.117, 3.227, 12.453], [3.082, 1.765, 11.776], [7.322, 4.804, 12.293], [6.413, 4.664, 8.72], [0.854, 7.152, 9.014], [8.395, 3.801, 11.667], [7.365, 2.613, 7.689], [5.904, 2.929, 10.432], [4.688, 10.034, 8.031], [0.89, 0.234, 11.039], [9.949, 4.258, 11.963], [0.798, 8.327, 10.103], [2.428, 3.074, 14.008], [10.065, 7.369, 8.011], [2.804, 2.816, 5.411], [7.881, 3.848, 8.607], [3.378, 10.078, 10.466], [6.809, 1.673, 10.827], [1.689, 9.894, 7.422], [1.978, 3.761, 7.688], [2.036, 4.036, 11.566], [4.98, 5.651, 10.601], [3.549, 8.567, 6.142], [7.71, 10.076, 8.078], [2.431, 0.329, 11.553], [0.776, 5.056, 11.416], [2.926, 2.761, 8.557], [8.186, 3.61, 5.392], [1.425, 3.113, 6.303], [5.244, 8.318, 10.029], [0.017, 9.356, 11.055], [0.071, 8.874, 12.595], [4.858, 7.199, 11.149], [7.768, 2.286, 12.05], [5.842, 0.356, 10.546], [1.264, 9.122, 13.68], [9.304, 6.249, 5.649], [7.235, 2.443, 6.067], [7.643, 9.903, 6.468], [7.726, 0.898, 5.776], [8.552, 3.819, 10.03], [1.15, 6.212, 12.47], [0.268, 4.088, 5.732], [0.856, 7.983, 5.834], [8.209, 4.93, 26.555], [9.302, 8.536, 22.97], [1.665, 3.178, 26.179], [4.062, 5.026, 22.888], [8.207, 1.431, 26.551], [0.193, 10.179, 24.794], [9.58, 8.428, 25.08], [1.235, 10.044, 20.804], [6.677, 1.396, 22.687], [0.191, 3.18, 24.792], [3.033, 3.144, 19.068], [1.239, 1.437, 15.974], [9.152, 1.399, 23.017], [2.916, 10.186, 24.596], [4.042, 8.299, 22.84], [1.665, 10.179, 26.181], [1.666, 6.677, 26.175], [6.916, 6.678, 26.183], [7.766, 3.954, 18.772], [2.518, 3.038, 22.572], [4.332, 8.43, 25.078], [1.27, 10.245, 18.85], [2.96, 8.43, 26.547], [7.974, 10.263, 22.52], [7.805, 6.799, 22.414], [6.175, 6.684, 21.034], [6.912, 3.178, 26.18], [3.244, 7.29, 17.968], [5.23, 1.397, 21.22], [5.323, 4.895, 21.298], [0.517, 1.429, 26.607], [9.364, 3.1, 21.105], [2.96, 4.928, 26.546], [9.579, 1.429, 25.08], [7.894, 3.051, 22.51], [5.768, 8.432, 26.608], [5.441, 3.177, 24.79], [1.02, 6.465, 21.145], [4.056, 1.469, 22.934], [8.905, 7.155, 20.88], [2.513, 10.215, 22.466], [2.918, 6.68, 24.592], [1.506, 1.405, 22.688], [5.444, 6.68, 24.793], [4.327, 1.428, 25.08], [0.518, 4.931, 26.605], [3.849, 3.184, 20.992], [8.167, 10.179, 24.596], [6.915, 10.179, 26.18], [9.577, 4.929, 25.08], [8.21, 8.429, 26.553], [2.537, 6.609, 22.543], [0.519, 8.426, 26.606], [0.02, 8.294, 21.236], [5.256, 8.521, 21.182], [3.255, 3.075, 16.888], [0.142, 7.043, 16.856], [5.376, 0.005, 17.287], [6.452, 3.145, 20.895], [8.166, 6.679, 24.597], [0.194, 6.678, 24.786], [5.767, 4.928, 26.604], [6.849, 4.886, 22.658], [1.43, 4.772, 22.787], [4.33, 4.928, 25.076], [5.766, 1.428, 26.606], [2.913, 3.174, 24.592], [2.958, 1.43, 26.555], [1.93, 1.594, 18.911], [8.163, 3.182, 24.596], [6.734, 8.57, 22.614], [5.446, 10.18, 24.787], [10.057, 5.16, 19.765], [3.789, 0.93, 15.234], [3.982, 10.228, 21.023], [0.42, 9.344, 15.078], [4.484, 9.105, 17.531], [5.634, 5.293, 13.241], [3.56, 6.66, 20.701], [5.135, 8.525, 19.076], [2.206, 6.648, 19.206], [3.299, 7.433, 11.583], [4.876, 8.196, 16.189], [8.405, 8.504, 16.173], [6.135, 5.245, 14.871], [1.494, 8.4, 22.708], [10.49, 4.498, 21.222], [5.086, 4.512, 19.046], [6.268, 3.225, 18.559], [7.49, 1.392, 18.709], [0.928, 8.142, 19.213], [9.815, 0.024, 18.382], [9.54, 6.816, 14.376], [2.087, 4.866, 18.677], [8.193, 10.394, 19.194], [9.092, 9.983, 20.767], [6.107, 3.049, 16.912], [4.65, 3.601, 12.684], [4.942, 1.935, 19.14], [7.567, 9.064, 18.45], [1.383, 3.471, 20.737], [2.691, 2.145, 15.524], [6.601, 10.304, 20.709], [2.798, 9.768, 17.592], [9.861, 7.883, 15.617], [9.385, 4.995, 22.742]]}, "structure_after_r2SCAN": {"cell_angstrom": [10.5, 10.5, 32.0], "elements": "O O O Si O O Si Si O O O O O O Si O O Si Si O O O Si O O Si Si Si Si O O O Si Si O O O O O O O O O Si O Si O O O O O O Si Si Si O Si O Si O Si O O Si O Si Si O O O O O O O Hf O O O Hf O O O Hf O O O O Hf Hf Hf O Hf Hf Hf O Hf Hf O Hf O Hf Hf O O O Hf Hf O O O O O Hf O O O Hf O O O Hf Hf O Hf O Hf Hf O O O O O O O O O Hf O O O O O O O O O O O Tc Nb O O Nb O O O O O Tc O Tc O O O O O Tc O O O O O O Tc O O Tc O", "tags": "0010101110110011100001100000111101010111100011001100110001111111000011002121222112111212221121211121112122122111121222122221211111122211222212121111111111111111111111111111111111", "positions_angstrom": [[1.993, 1.491, 8.987], [4.124, 2.274, 7.59], [2.361, 10.205, 13.065], [9.264, 4.665, 6.066], [8.987, 9.502, 10.547], [5.684, 2.677, 5.558], [4.808, 9.871, 9.699], [2.58, 6.726, 12.894], [8.029, 1.335, 9.839], [8.797, 4.752, 7.62], [5.692, 7.146, 12.484], [0.719, 5.747, 9.885], [2.145, 7.383, 8.05], [10.11, 0.345, 8.742], [5.26, 4.272, 9.785], [2.179, 7.827, 14.034], [3.734, 3.73, 9.552], [0.971, 0.713, 7.979], [4.201, 2.12, 5.984], [4.209, 0.537, 5.622], [8.827, 8.846, 6.075], [3.588, 5.678, 13.504], [8.662, -0.001, 9.294], [0.707, 1.694, 6.696], [6.186, 9.282, 6.055], [2.077, 8.446, 6.817], [9.853, 7.606, 6.385], [4.667, 9.713, 6.443], [3.096, 3.278, 12.418], [3.02, 1.793, 11.811], [7.304, 4.806, 12.286], [6.416, 4.672, 8.725], [0.854, 7.152, 9.014], [8.371, 3.791, 11.668], [7.365, 2.613, 7.689], [5.904, 2.932, 10.432], [4.688, 10.034, 8.031], [0.886, 0.232, 11.07], [9.928, 4.253, 11.964], [0.794, 8.316, 10.128], [2.319, 3.216, 13.979], [10.065, 7.369, 8.011], [2.804, 2.816, 5.411], [7.881, 3.848, 8.607], [3.38, 10.112, 10.447], [6.803, 1.669, 10.816], [1.689, 9.894, 7.422], [1.978, 3.761, 7.688], [2.021, 4.067, 11.519], [4.964, 5.649, 10.6], [3.549, 8.567, 6.142], [7.71, 10.076, 8.078], [2.438, 0.338, 11.541], [0.737, 5.062, 11.397], [2.926, 2.761, 8.557], [8.186, 3.61, 5.392], [1.425, 3.113, 6.303], [5.214, 8.321, 10.023], [0.018, 9.349, 11.078], [0.084, 8.896, 12.644], [4.813, 7.201, 11.129], [7.741, 2.281, 12.056], [5.836, 0.354, 10.552], [1.325, 9.131, 13.665], [9.304, 6.249, 5.649], [7.235, 2.443, 6.067], [7.643, 9.903, 6.468], [7.726, 0.898, 5.776], [8.539, 3.808, 10.035], [1.096, 6.209, 12.468], [0.268, 4.088, 5.732], [0.856, 7.983, 5.834], [8.322, 5.746, 26.521], [9.402, 9.327, 22.918], [1.778, 3.993, 26.145], [4.183, 5.838, 22.831], [8.32, 2.247, 26.517], [0.307, 10.994, 24.76], [9.693, 9.244, 25.046], [1.444, 10.862, 20.769], [6.805, 2.209, 22.67], [0.305, 3.996, 24.758], [3.453, 3.855, 18.895], [1.365, 1.791, 16.218], [9.298, 2.222, 22.938], [3.03, 11.001, 24.562], [4.145, 9.102, 22.865], [1.779, 10.994, 26.147], [1.779, 7.493, 26.141], [7.03, 7.494, 26.149], [8.054, 4.943, 18.762], [2.662, 3.835, 22.527], [4.445, 9.246, 25.043], [1.481, 11.086, 18.829], [3.073, 9.246, 26.513], [8.141, 11.078, 22.457], [7.959, 7.6, 22.361], [6.336, 7.41, 20.981], [7.026, 3.993, 26.146], [3.541, 8.088, 18.035], [5.402, 2.226, 21.176], [5.504, 5.643, 21.297], [0.63, 2.245, 26.573], [9.428, 4.061, 21.006], [3.073, 5.743, 26.512], [9.693, 2.244, 25.046], [8.052, 3.872, 22.49], [5.882, 9.248, 26.574], [5.555, 3.993, 24.755], [1.174, 7.249, 21.076], [4.181, 2.289, 22.887], [9.103, 7.86, 20.852], [2.684, 11.028, 22.432], [3.032, 7.496, 24.557], [1.651, 2.204, 22.671], [5.557, 7.496, 24.759], [4.44, 2.243, 25.046], [0.632, 5.747, 26.571], [4.026, 3.956, 20.932], [8.281, 10.994, 24.562], [7.028, 10.994, 26.146], [9.691, 5.745, 25.046], [8.323, 9.244, 26.519], [2.656, 7.424, 22.522], [0.632, 9.242, 26.572], [0.163, 9.098, 21.18], [5.25, 9.156, 21.138], [3.437, 3.561, 16.721], [1.114, 7.234, 17.123], [5.562, 0.855, 17.192], [6.674, 3.957, 20.85], [8.28, 7.494, 24.563], [0.307, 7.494, 24.752], [5.881, 5.744, 26.57], [6.969, 5.674, 22.68], [1.565, 5.594, 22.751], [4.444, 5.744, 25.041], [5.879, 2.244, 26.572], [3.026, 3.99, 24.558], [3.072, 2.246, 26.521], [2.275, 2.364, 19.002], [8.277, 3.998, 24.562], [6.842, 9.423, 22.398], [5.559, 10.995, 24.753], [10.414, 5.928, 19.58], [3.835, 1.248, 15.193], [4.245, 11.008, 21.024], [0.634, 9.455, 15.149], [4.736, 9.93, 17.505], [5.614, 5.311, 13.213], [3.672, 7.67, 20.696], [5.43, 9.434, 19.062], [2.323, 7.442, 19.067], [3.251, 7.425, 11.566], [5.133, 8.96, 16.209], [9.205, 8.53, 16.994], [6.095, 5.345, 14.849], [1.608, 9.21, 22.663], [10.669, 5.352, 21.133], [5.347, 5.347, 19.031], [6.602, 4.138, 18.545], [7.788, 2.364, 18.591], [1.082, 8.998, 19.152], [10.026, 0.938, 18.438], [9.895, 6.844, 15.016], [2.544, 5.599, 18.796], [8.362, 11.335, 19.158], [9.269, 10.707, 20.709], [6.463, 3.918, 16.912], [4.631, 3.584, 12.706], [5.262, 2.752, 19.078], [7.731, 10.106, 18.259], [1.485, 4.252, 20.759], [2.751, 2.463, 15.534], [6.98, 11.376, 20.526], [3.031, 10.523, 17.603], [10.474, 7.98, 16.074], [9.528, 5.84, 22.722]]}, "run_times": ["melt and quench of 2 cells with the learned potential PET-MAD, 64 runs (178 atoms): 2,289 to 5,426 s each on 4 vCPUs (AMD EPYC, Intel Xeon).", "r²SCAN relaxation, 127 runs (178 atoms): 216 to 880 s each on 16 vCPUs (AMD EPYC, Intel Xeon).", "HSE06 single point, 4 runs (178 atoms): 954 to 1,669 s each on 16 vCPUs (AMD EPYC, Intel Xeon)."]}